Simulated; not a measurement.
{"formula": "Ca2Ag2Sn", "space_group": "C2/c", "property": "relaxed structure and formation energy", "method": {"name": "r²SCAN", "program": "dft", "known_error": "On alloys and other crystals with few anions or none in our tests, it missed measured formation enthalpies by 0.05 eV per atom and volumes by 1.5% on average. Its competing phases and elements may have used any of our builds. Put on one zero, their energies agreed within 0.13 meV per atom in nine of ten, but about one magnetic run in fifty ended in another state."}, "notes": ["A learned potential took the relaxation's first steps, and DFT finished it. No distortion of lower symmetry was looked for, except any that an order of spins or orbitals brings, so the crystal may be unstable against one.", "The values with spin–orbit coupling rest on a further run, with no atom moved. All the others leave it out.", "The hull is built from a list of measured and predicted phases of these elements, in the same method. Most of those were relaxed by a learned potential and then loosely by DFT, which in a few left the potential's cell as it was.", "In our tests the cohesive energies of 22 transition metals missed by 0.4 eV per atom on average, and a compound carries its elements' errors in proportion.", "The states at the Fermi level are averaged over about 0.1 eV.", "The formation energy is relative to fcc Ca, fcc Ag and grey Sn.", "Our list of phases has no other structure of this formula, so none was compared.", "r²SCAN puts grey tin, the reference for Sn, about 0.1 eV per atom too far below white tin, the metal (against the real difference in Mehl et al., arXiv:2010.07168). So a metal's formation energy can be about 0.1 eV too high for each Sn atom, as our fit to measured intermetallics also finds, with a wide scatter. That changes its energy above the hull only where elemental Sn is a competing phase."], "values": {"formation_energy_eV_per_atom": -0.486, "energy_above_hull_meV_per_atom": 7, "cohesive_energy_eV_per_atom": 3.12, "band_gap_eV": 0.0, "states_at_fermi_level_per_eV_per_atom": 0.24, "unenhanced_sommerfeld_coefficient_mJ_per_K2_per_mol_of_atoms": 0.56, "density_g_per_cm3": 5.57, "volume_Å3_per_atom": 24.73, "magnetic_order": "none", "formation_energy_with_spin_orbit_eV_per_atom": -0.487, "band_gap_with_spin_orbit_eV": 0.0, "states_at_fermi_level_with_spin_orbit_per_eV_per_atom": 0.24, "dimensions_of_bonding": 3, "is_polar": false, "nearest_neighbours_Å": {"Ag–Ag": 2.74, "Ag–Sn": 2.87, "Ca–Ag": 3.14}, "neighbours": {"Ca": "6 Ag at 3.14 to 3.26 Å, 4 Sn at 3.32 to 3.77 Å and 5 Ca at 3.68 to 3.98 Å", "Ag": "2 Ag at 2.74 and 3.19 Å, 2 Sn at 2.87 and 2.90 Å and 6 Ca at 3.14 to 3.26 Å", "Sn": "4 Ag (2 at 2.87 and 2 at 2.90 Å) and 6 Ca (2 at 3.32, 2 at 3.45 and 2 at 3.48 Å) [2 more Ca at 3.77 Å]"}, "lowest_mixture_of_other_formulas": [{"formula": "Ca2Ag7", "space_group": "Cmcm", "share_of_atoms": 0.4, "formation_energy_eV_per_atom": -0.218, "structure_is_from": "the Materials Project"}, {"formula": "Ca2Sn", "space_group": "Pnma", "share_of_atoms": 0.333, "formation_energy_eV_per_atom": -0.766, "structure_is_from": "the Materials Project"}, {"formula": "CaAgSn", "space_group": "P-6m2", "share_of_atoms": 0.267, "formation_energy_eV_per_atom": -0.564, "structure_is_by_analogy": true}], "energy_above_that_mixture_meV_per_atom": 7}, "structure": {"cell": {"a": 10.312, "b": 5.849, "c": 8.526, "beta": 105.87}, "sites": [["Ca", "8f", 0.1536, 0.1446, 0.1501], ["Ag", "8f", 0.1333, 0.366, 0.4933], ["Sn", "4e", 0, 0.6914, 0.25]], "relaxed_in": "r²SCAN", "before_relaxation": {"source": "a calculated one from the Open Quantum Materials Database", "space_group": "C2/c", "cell": {"a": 10.368, "b": 5.898, "c": 8.516, "beta": 106.05}, "sites": [["Ca", "8f", 0.1537, 0.1426, 0.1497], ["Ag", "8f", 0.1325, 0.3664, 0.4915], ["Sn", "4e", 0, 0.6946, 0.25]]}}, "notes_on_the_results": {"notes": ["The relaxed crystal is itself among the listed phases, one from OQMD.", "No lower state came from starting with parallel spins.", "It has no gap, as the valence and conduction bands overlap, by at least 0.46 eV.", "With spin–orbit coupling it has no gap, as the valence and conduction bands overlap by at least 0.45 eV. Without it there is none, as they overlap by at least 0.46 eV. The two overlaps come from different k-points, so a change in them needn't all be the coupling's."]}, "run_times": {"relaxation_and_ground_state": ["The learned potential PET-MAD, first guess at the structure, which DFT may not use (10 atoms): 13 s on 4 vCPUs (AMD EPYC).", "r²SCAN single point, 2 runs (10 atoms): 15 s (48 k-points, spin-polarised) and 16 s (144 k-points, light settings) on 4 vCPUs (AMD EPYC).", "r²SCAN single point, 3 runs (10 atoms): from 9 s (144 k-points, spin-polarised, light settings) to 14 s (405 k-points) on 16 vCPUs (AMD EPYC), summing to 33 s.", "r²SCAN relaxation (10 atoms, 192 k-points, 5 steps): 11 s on 16 vCPUs (AMD EPYC).", "r²SCAN single point with band energies, 2 runs (10 atoms, 192 k-points): 10 s (bands at 31 k-points) and 24 s (bands at 268 k-points) on 16 vCPUs (AMD EPYC).", "r²SCAN single point with band energies (10 atoms, 192 k-points, bands at 15 k-points): 23 s on 4 vCPUs (AMD EPYC).", "r²SCAN single point with density of states (10 atoms, 75 k-points, 600-point k-mesh for the density of states): 10 s on 16 vCPUs (AMD EPYC).", "r²SCAN+SOC single point with density of states (10 atoms, 75 k-points, 600-point k-mesh for the density of states): 52 s on 16 vCPUs (AMD EPYC).", "r²SCAN+SOC single point with band energies (10 atoms, 75 k-points, bands at 13 k-points): 13 s on 16 vCPUs (AMD EPYC).", "Together these used 45 vCPU-minutes."]}}